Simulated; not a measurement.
{"step": "SiI2N(CH3)2* → SiIN(CH3)2* + I*", "face": "Ti₅Si₃(0001)", "about": "Part of a network of reactions for the thermal atomic layer deposition of Ti5Si3 on itself. The slab was cut from the crystal at rev-vdW-DF2's lattice (a = 7.444, c = 5.105 Å), and is 7.7 Å thick, with its lowest 53% of atoms held and Si and Ti outermost. In rev-vdW-DF2 it had the lowest surface energy of 13 endings of 3 low-index faces that aren't polar, each in its smallest cell, at chemical potentials midway between those of the film's equilibria with its two neighbouring solids. It's a magnet in rev-vdW-DF2, with up to 0.3 μB on an atom, and the learned potentials that proposed its structures take no spin. In rev-vdW-DF2's tests of this slab with Cl, CO and an adatom, a finer k-mesh than the energies' moved an energy of adsorption by up to 0.005 eV (0.2%), and more held layers by 0.08 eV (3.8%), where the percentages are of those energies' mean size. The moments lie in the slab's held underside, and the calculated crystal has none. They vary by a few μB a cell with the method and the k-mesh, at little cost in energy. r²SCAN+rVV10 would make the clean slab a stronger magnet, and 10 meV an atom lower than without spin, but that state isn't used.", "method": "Plane-wave PAW DFT in our DFT code. rev-vdW-DF2 made the structures and vibrations, from starts that learned potentials proposed, and r²SCAN+rVV10, optB88-vdW and RPBE are single points on those structures. optB88-vdW is close kin to rev-vdW-DF2, so their agreement shows little, and RPBE has no dispersion, so it binds large fragments too weakly. A star marks what is adsorbed. Each fragment is alone in its cell on a clean face, where a film that grows is crowded and rough. Energies are electronic, with no zero-point energy unless they say so. The slab is Ti54Si36, with its lowest 48 atoms held, in a cell of 1.44 nm² by 25 Å, with a dipole correction. Its k-mesh is 2×2 shifted for structures and 3×3 shifted for energies, which are extrapolated from a Gaussian smearing of 0.2 eV. Each energy had a search for lower electronic states. rev-vdW-DF2's also tested for a magnet, and the other methods have spin only where it found one. Wavenumbers are with the slab held still, so by the reduced mass the stretch of a bond to one of its atoms is too low, by up to about half where that atom is much the lighter. Reactants and products are each at their lowest found, and apart, from runs that aren't among those timed here. Atoms count as bonded within 1.22 times the sum of their covalent radii plus 0.1 Å, and hollows of different stacking aren't told apart.", "search": "The learned potential PET-MAD began 18 scans and 40 guesses with the bonds half made, and refined the lowest, which it also tried at 24 other places. Another learned potential climbed from 32 copies of the lowest tops. A second search began from a low pose of SiI2N(CH3)2* that DFT had relaxed, and DFT also tried pulling that apart. DFT tried 2 of the lowest paths, and a lower one may exist. Moves between sites and conformers are taken to be faster than the step. One calculator jumped between all these structures, which is the likely cause of any warning on its trajectory's energy.", "known_errors": ["Against 15 barriers of small molecules on Ru, Rh, Ir and NiAl, derived from measurements (three are those of functionals that match molecular beams, one of them RPBE), the mean absolute error was 0.41 eV (46% of the mean size) in rev-vdW-DF2, 0.50 (55%) in r²SCAN+rVV10, 0.35 (39%) in optB88-vdW and 0.16 (18%) in RPBE. On average rev-vdW-DF2 put the 7 from the gas 0.56 eV (77%) too low, the 5 splittings on the surface 0.29 eV (31%) too low and the 3 recombinations 0.28 eV (22%) too high. In rev-vdW-DF2, 29 differences between them of over 0.2 eV (0.87 on average) were 58% off, and 86% had the right sign. So rev-vdW-DF2 missed our pass mark (0.2 eV and 25%, with differences under 50% off and 85% right in sign). RPBE met it. Trends between faces are barely tested. No measured case had a halogen, a precursor or a large ligand, or was on Mo or a silicide.", "A random 162 steps were searched again on PET-MAD alone, about three times as hard and from another seed. In rev-vdW-DF2 its top was over 0.1 eV lower (about 14% of a typical barrier) in 24, and that much higher in 11. Only 10 of the lower ones were converged saddles that lead to the products, and those were at most 0.5 eV lower.", "As a test of the program alone, VASP made r²SCAN+rVV10 single points on the same structures for 1099 steps of smaller fragments without spin. Its barriers differed from our DFT code's by a mean 0.004 eV (0.6% of their mean size), and by at most 0.03."], "outcome": "The top is a saddle that was converged on DFT's forces, with a negative curvature along its mode. DFT relaxations from its two sides gave the structures before and after it. Those could stop at 0.05 eV/Å, so either may be a shelf and no true minimum.", "top_above_the_reactants_eV": {"rev-vdW-DF2": 0.71, "r²SCAN+rVV10": 0.82, "optB88-vdW": 0.67, "RPBE": 0.68, "range": "0.15 eV, 21% of their mean size (0.15 eV without RPBE)"}, "reaction_energy_eV": {"rev-vdW-DF2": -1.31, "r²SCAN+rVV10": -1.36, "optB88-vdW": -1.3, "RPBE": -1.23, "range": "0.13 eV, 10% of their mean size (0.06 eV without RPBE)", "signs": "agree"}, "rates": {"about": "By transition-state theory, at kT/h over the highest in free energy of the top and the two sides, with no tunnelling, diffusion or count of equivalent paths. Where two fragments meet, a constant is per site, and is to be multiplied by both coverages. The adsorbate's atoms vibrate harmonically on a rigid slab, with imaginary modes and those under 50 cm⁻¹ raised to that, which understates the entropy of what is loosely bound.", "°C": [200, 300, 400], "forward": {"rev-vdW-DF2_zero_point_change_to_the_top_eV": -0.02, "rev-vdW-DF2_prefactor_over_the_top_at_300_°C_per_s": "3.2e+12", "log10_rate_constant_per_s": {"rev-vdW-DF2": [5.1, 6.4, 7.3], "r²SCAN+rVV10": [3.9, 5.4, 6.5], "optB88-vdW": [5.5, 6.7, 7.6], "RPBE": [5.4, 6.7, 7.6], "range": [1.6, 1.3, 1.1], "range_without_RPBE": [1.6, 1.3, 1.1]}}, "backward": {"rev-vdW-DF2_zero_point_change_to_the_top_eV": -0.01, "rev-vdW-DF2_prefactor_over_the_top_at_300_°C_per_s": "4.0e+12", "log10_rate_constant_per_s": {"rev-vdW-DF2": [-8.9, -5.1, -2.5], "r²SCAN+rVV10": [-10.6, -6.5, -3.7], "optB88-vdW": [-8.3, -4.7, -2.1], "RPBE": [-7.7, -4.1, -1.6], "range": [2.9, 2.4, 2.1], "range_without_RPBE": [2.3, 1.8, 1.6]}}}, "in_rev-vdW-DF2": {"apart": {"SiI2N(CH3)2*": "N to 1 Ti; Si to 3 Ti; I to 1 Ti (×2)", "SiIN(CH3)2*": "N to 1 Ti; Si to 3 Ti; I to 1 Ti", "I*": "I to 3 Ti"}, "along_the_path": {"before": {"eV_against_the_top_on_the_structures_mesh": -0.71, "parting_Si10–I11_Å": 2.61, "bonded": "N to 1 Ti; Si to 3 Ti; I to 1 Ti (×2)"}, "top": {"eV_against_the_top_on_the_structures_mesh": 0.0, "parting_Si10–I11_Å": 4.14, "bonded": "N to 1 Ti; Si to 3 Ti; I to 1 Si and 1 Ti; I to 1 Ti"}, "after": {"eV_against_the_top_on_the_structures_mesh": -2.04, "parting_Si10–I11_Å": 7.15, "bonded": "N to 1 Ti; Si to 3 Ti; I to 3 Ti; I to 1 Ti"}}, "at_the_top": {"bonds_to_the_slab_Å": {"N5–Ti(s)": [2.27], "Si10–Ti(s)": [2.45, 2.6, 2.72], "I11–Si(s)": [2.8], "I11–Ti(s)": [3.26], "I12–Ti(s)": [2.92]}, "own_bonds_Å": {"C1–N5": 1.48, "N5–C6": 1.49, "N5–Si10": 1.84, "Si10–I12": 2.64}, "bader_charge_e": -1.26, "bader_charges_e": {"C1": 0.3, "N5": -1.4, "C6": 0.3, "Si10": 0.36, "I11": -0.45, "I12": -0.45}, "work_function_eV": {"clean": 4.54, "with_it": 4.42}, "d_band_centre_of_the_bonded_atoms_when_clean_eV": 0.95, "moment_of_the_cell_μB": {"clean": 2.07, "with_it": 2.47}, "largest_move_of_a_slab_atom_Å": 0.32, "wavenumbers_cm-1": "31i 28 43 58 79 92 101 138 174 197 224 235 263 276 336 378 434 566 903 1005 1074 1094 1125 1204 1383 1410 1413 1427 1432 1445 2910 2913 2972 2975 3016 3037", "structure_Å": "C1 0.00 0.00 2.90; H2 -0.24 -0.11 3.97; H3 0.10 -0.99 2.45; H4 0.96 0.52 2.80; N5 -1.05 0.79 2.21; C6 -1.16 2.09 2.92; H7 -2.03 2.65 2.56; H8 -1.27 1.92 4.00; H9 -0.26 2.69 2.73; Si10 -2.66 0.04 1.73; I11 -6.61 1.10 2.36; I12 -2.60 -2.36 2.81; Ti(s) -0.88 0.73 -0.05; Ti(s) -2.53 -1.99 -0.08; Ti(s) -4.31 0.79 0.08; Si(s) -6.50 2.15 -0.23"}}, "doubts": ["Some of these results are doubtful; see the notes after them."], "notes_on_the_results": {"doubts": ["SiI2N(CH3)2* has no spin in r²SCAN+rVV10, which would make the slab a stronger magnet. Its energy includes rev-vdW-DF2's change with spin less the clean slab's, of -0.01 eV.", "SiI2N(CH3)2* had the program's warning on its electronic state: unconfirmed state.", "SiIN(CH3)2* has no spin in r²SCAN+rVV10, which would make the slab a stronger magnet. Its energy includes rev-vdW-DF2's change with spin less the clean slab's, of -0.01 eV.", "SiIN(CH3)2* had the program's warning on its electronic state: unconfirmed state.", "I* has no spin in r²SCAN+rVV10, which would make the slab a stronger magnet. Its energy includes rev-vdW-DF2's change with spin less the clean slab's, of -0.03 eV.", "I* had the program's warning on its electronic state: unconfirmed state.", "The top has no spin in r²SCAN+rVV10, which would make the slab a stronger magnet. Its energy includes rev-vdW-DF2's change with spin less the clean slab's, of -0.02 eV.", "The top had the program's warning on its electronic state: unconfirmed state."]}, "run_times": ["a search for a fragment's poses with the learned potential PET-MAD (102 atoms): 1,576 s on 16 vCPUs (Intel Xeon).", "a search for a step's saddles with the learned potential PET-MAD, 2 runs (102 atoms): 878 to 1,341 s each on 16 vCPUs (AMD EPYC, Intel Xeon).", "rev-vdW-DF2 search for a saddle and its ends in our DFT code, with the learned potential PET-MAD choosing the steps, 3 runs (102 atoms): 6,225 to 9,323 s each on 16 vCPUs (AMD EPYC, Intel Xeon).", "rev-vdW-DF2 relaxation of a slab in our DFT code (90 atoms): 360 s on 16 vCPUs (AMD EPYC).", "rev-vdW-DF2 single point on a slab in our DFT code, with a search for lower electronic states, 4 runs (90 to 102 atoms): 38 to 9,352 s each on 16 vCPUs (AMD EPYC, Intel Xeon).", "r²SCAN+rVV10 single point on a slab in our DFT code, with a search for lower electronic states, 2 runs (90 to 102 atoms): 334 to 365 s each on 16 vCPUs (Intel Xeon).", "optB88-vdW single point on a slab in our DFT code, with a search for lower electronic states (90 atoms): 889 s on 16 vCPUs (AMD EPYC).", "RPBE single point on a slab in our DFT code, with a search for lower electronic states (90 atoms): 1,175 s on 16 vCPUs (AMD EPYC).", "searches for saddles and their ends with a learned potential, and not DFT (102 atoms): 35 s on one shared H100.", "rev-vdW-DF2 single point on a slab in our DFT code, with a search for lower electronic states (102 atoms): 1,532 s on 32 vCPUs (Intel Xeon).", "optB88-vdW single point on a slab in our DFT code, with a search for lower electronic states (102 atoms): 1,174 s on 32 vCPUs (Intel Xeon).", "RPBE single point on a slab in our DFT code, with a search for lower electronic states (102 atoms): 1,190 s on 32 vCPUs (Intel Xeon).", "rev-vdW-DF2 force constants of an adsorbate by finite differences in our DFT code, 2 runs (102 atoms): 1,112 to 2,096 s each on 16 vCPUs (AMD EPYC, Intel Xeon)."]}